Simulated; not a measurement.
{"formula": "AcIO5", "space_group": "C2/c", "property": "orbital make-up of the electronic states", "method": {"name": "r²SCAN, with Löwdin's projections of the states", "program": "our DFT code", "known_error": "In our tests on 61 crystals, our DFT code and VASP agreed within 0.05 eV on a centre and 1 point on a share nine times in ten, but another choice of orbitals often changes a share by 10 to 60% of itself, and typically moves a centre by 0.1 eV, or by 0.3 for an early metal's d and 0.7 for a metal's p."}, "notes": ["Our DFT code projects the states on free atoms' orbitals, made orthogonal by Löwdin's method, and our own script averages over energy, so counts and shares are approximate.", "A shell's centre is the mean energy of the middle 80% of its filled states, over all its element's atoms, and its marks are the means around their 10% and 90% points. Its count includes its share of the bonds, so a formally empty shell has one too.", "What a shell has below the lowest energy that is counted, as in the 2s bands of N, O and F, is left out, so its count can be short.", "Energies are from the valence-band top, and states are counted down to −12 eV. A shell may have gaps between its marks, so its centre is a mean and needn't be a level. Weight in a distant band can pull a mark far out, and the centre too.", "The shares of the highest filled and the lowest empty state are means over any states that are degenerate with them. Those within 0.3 eV can differ, since a flatter band nearby can outweigh that state.", "The rest of the states lies in shells that aren't named, such as most elements' outer s, or in no orbital, as between the atoms. Most metals' empty p shells aren't projected on, so their neighbours' counts and shares take in part of that weight.", "The d shell of Ac is wide enough to take in part of the neighbours' states, so its weight in the filled states can be too high.", "The f shell of Ac is empty in the free atom, so its count is mixed in from other states, and its weight in the filled states depends much on the projection.", "These states are calculated without spin–orbit coupling, which would split I 5p.", "The remaining notes are on the crystal's structure and ground state.", "The gap in r²SCAN is typically 20 to 30% too narrow, by our tests."], "structure": {"cell": {"a": 9.34, "b": 6.847, "c": 7.834, "beta": 114.96}, "sites": [["Ac", "4e", 0, 0.4607, 0.25], ["I", "4a", 0, 0, 0], ["O", "4e", 0, 0.0704, 0.25], ["O", "8f", 0.0087, 0.2701, 0.9713], ["O", "8f", 0.214, 0.012, 0.6094]], "relaxed_in": "r²SCAN", "starting_structure": "a calculated one from the Alexandria database"}, "values": {"filled_shells": {"Ac 6d": {"electrons_per_atom": 1.0, "centre_eV": -2.96, "lower_mark_eV": -6.5, "upper_mark_eV": -1.2}, "Ac 5f": {"electrons_per_atom": 0.4, "centre_eV": -2.24, "lower_mark_eV": -5.6, "upper_mark_eV": -0.8}, "I 5p": {"electrons_per_atom": 1.4, "centre_eV": -6.16, "lower_mark_eV": -8.7, "upper_mark_eV": -4.3}, "O 2p": {"electrons_per_atom": 4.8, "centre_eV": -2.26, "lower_mark_eV": -5.7, "upper_mark_eV": -0.6}}, "shares_within_0.3_eV_of_the_valence_band_top_percent": {"O 2p": 97, "Ac 5f": 1, "Ac 6d": 1, "the rest": 1}, "shares_within_0.3_eV_of_the_conduction_band_bottom_percent": {"O 2p": 50, "Ac 6d": 9, "Ac 5f": 2, "the rest": 39}, "shares_of_the_highest_filled_state_percent": {"O 2p": 99}, "shares_of_the_lowest_empty_state_percent": {"O 2p": 49, "Ac 6d": 13, "Ac 5f": 2, "the rest": 36}}, "ground_state": {"method": "r²SCAN", "program": "our DFT code", "energy_above_hull_meV_per_atom": 48, "magnetic_order": "none"}, "run_times": {"this_property": ["Our DFT code, r²SCAN single point with density of states (14 atoms, 100 k-points, 968-point k-mesh for the density of states): 28 s on 16 vCPUs (AMD EPYC)."]}}